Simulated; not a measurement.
{"formula": "CuGaTe2", "space_group": "I-42d", "property": "point defect", "of": {"defect": "Ga on Cu's site"}, "method": {"name": "r²SCAN+rVV10 supercell at one k-point, searched from several starting structures in PBEsol, corrected for its size, and set against HSE06's band edges", "program": "VASP 6.6.1, with our DFT code for the band edges and the permittivity, and pydefect 0.10.1 for the correction", "known_error": "This sort of defect wasn't checked systematically, but donors' levels deeper than 0.1 eV were 0.4 eV from measured ones on average, and anion vacancies' 0.6 eV; formation energies were 0.5 eV off for Schottky and Frenkel pairs, nearly all in halides, and a like calculation of neutral oxygen vacancies was 0.8 eV off."}, "notes": ["Charges from +2 to 0 were calculated, in a supercell of 48 atoms whose images lie 11.2 Å apart. There, at one mean-value k-point, away from Γ, VASP relaxed nine defect structures with PBEsol, and then, with r²SCAN+rVV10, the best at each charge that the defect held. A relaxation stops, often at its first step in the second functional, once it is predicted to gain under 4 meV more in the first or 8 meV in the second, and that gain is counted. One that runs out of steps may have up to 50 meV left. The size correction (after Kumagai and Oba) uses a static permittivity of 13.0 to 13.7 by axis.", "The remaining notes are on the crystal's structure and ground state.", "r²SCAN+rVV10 puts Cu's and Ag's filled d levels too high, so such a compound's gap is typically 0.6 to 1.1 eV too narrow, and can close.", "With spin–orbit coupling a gap in r²SCAN+rVV10 is usually too narrow, so it needn't be nearer the real one than the gap without."], "caution": "Some of these results are doubtful; see the notes after them.", "values": {"host_band_gap_eV": 1.39, "stable_charges": [2, 0], "further_charges_may_be_stable": true, "transition_levels": [{"charges": "+2/0", "above_valence_band_eV": 0.69, "below_conduction_band_eV": 0.71}], "formation_energy_with_fermi_level_at_valence_band_top_eV": {"+2": 0.24, "+1": 1.12, "0": 1.61}, "formation_energy_with_fermi_level_in_mid_gap_eV": 1.61, "growth_for_these_energies": {"favours_the_defect": "most", "chemical_potentials_from_elements_at_0_K_eV": {"Ga": -0.39, "Cu": 0.0}, "in_equilibrium_with": ["solid GaTe from the Materials Project"]}, "opposite_growth": {"chemical_potentials_from_elements_at_0_K_eV": {"Ga": -0.97, "Cu": 0.0}, "in_equilibrium_with": ["solid Cu₂GaTe₃ from Alexandria"], "adds_to_formation_energy_eV": 0.58}, "capture_of_a_carrier": {"charge_before": 1, "captures": "hole", "zero_phonon_line_eV": 0.88, "relaxation_energy_eV": 0.25, "mean_phonon_energy_meV": 16, "huang_rhys_factor": 15.6, "classical_barrier_to_nonradiative_capture_eV": 0.41, "emission_peak_if_radiative_eV": 0.64, "emission_width_at_300_K_eV": 0.27}}, "structure": {"cell": {"a": 5.998, "c": 11.964}, "sites": [["Cu", "4a", 0, 0, 0], ["Ga", "4b", 0, 0, 0.5], ["Te", "8d", 0.2383, 0.25, 0.125]], "relaxed_in": "r²SCAN+rVV10", "starting_structure": "a calculated one from the Materials Project"}, "ground_state": {"method": "r²SCAN+rVV10", "program": "our DFT code", "energy_above_hull_meV_per_atom": 0, "magnetic_order": "none"}, "notes_on_the_results": {"notes": ["Aligned by the mean electrostatic potential, HSE06's valence-band top lies 0.40 eV below r²SCAN+rVV10's, and its conduction-band bottom 0.21 eV above r²SCAN+rVV10's, whose gap is 0.78 eV with the supercell's settings. These values leave out spin–orbit coupling, which narrows the ground state's gap by 0.19 eV. Unless it is said below, a deep level stays put while those edges move, so its depth changes by that edge's shift.", "The level (+2/0) takes more than one electron at once (negative U), and there the charge +1 lies 0.20 eV higher.", "At a charge of +2, it has 4 Te at 2.64 Å, where Cu had 4 Te at 2.55 Å. At a charge of 0, it has 1 Cu at 2.64 Å, 3 Te at 2.79 to 2.90 Å and 2 Ga at 2.92 Å, where Cu had 4 Te at 2.55 Å (of which 1 Te is now 4.49 Å away), and lies 2.1 Å off the site.", "At a charge of +1 the defect can capture a hole from the valence-band top, which frees 0.88 eV. The atoms then move, by 3.7 amu^½ Å in mass-weighted distance, and give 0.25 eV to phonons, so the emission peaks at 0.64 eV. By the forces that set off that motion, the phonons' mean energy is 16 meV, and so the Huang–Rhys factor is 16. That makes the band 0.15 eV wide at half its height in the cold, and 0.27 eV at 300 K. The two states' parabolas cross 0.41 eV up, which is the classical barrier to capture without light. Any error in HSE06's gap passes into these energies. This capture is at the level (+2/+1), 0.88 eV above the valence-band top and 0.51 eV below the conduction-band bottom. That isn't among the levels above, since the state at a charge of +1 misses being stable by 0.20 eV where it comes nearest. In that state, with one unpaired electron and 45% of the atoms' spin on one Ga and one Te, it has 4 Te at 2.76 Å, where Cu had 4 Te at 2.55 Å. Stiff modes rule the phonons' mean energy, so the Huang–Rhys factor is a lower bound. In our tests in GaN, this method's emission peaks were 0.15 to 0.9 eV too low.", "No run was made at a negative charge, since the search stops where PBEsol shows no level of the defect's own for more electrons, so such a state isn't ruled out.", "At a charge of 0 it has moved so far that it is really an interstitial beside a vacancy. Only the nearest neighbours are listed, so longer bonds may be left out.", "The remaining notes are on the crystal's structure and ground state.", "Learned potentials relaxed some other structures of this formula and put them higher, and DFT didn't calculate them, so one may still be lower."]}, "run_times": {"this_property": ["Our DFT code, r²SCAN single point, 2 runs (8 atoms): 7 s (75 k-points) and 12 s (200 k-points) on 4 vCPUs (AMD EPYC).", "Our DFT code, r²SCAN single point with band energies, 3 runs (8 atoms): from 9 s (147 k-points, bands at 3 k-points) to 21 s (147 k-points, bands at 70 k-points) on 4 vCPUs (AMD EPYC), summing to 39 s.", "Our DFT code, HSE06 single point with band energies (8 atoms, 75 k-points, bands at 2 k-points): 49 s on 16 vCPUs (AMD EPYC).", "Our DFT code, r²SCAN DFPT Γ-point phonons, permittivity and Born charges with their ground state (8 atoms, 147 k-points, further k-points of its own for the field's response): 54 s on 16 vCPUs (AMD EPYC).", "pydefect, finite-size charge corrections, 14 runs: 2 to 5 s each on 4 vCPUs, summing to 41 s.", "Its runs, timed or not, include those on the perfect crystal, and any on an element, but not those behind its hull of competing phases."]}}